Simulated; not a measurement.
{"formula": "C20H14O2", "space_group": "P-1", "property": "Bader charges", "method": {"name": "r²SCAN+rVV10, with Bader's analysis of the density", "program": "our DFT code", "known_error": "In our tests on over 100 crystals, our DFT code's and VASP's mean charges of an element differed by 0.01 e in the median, and by about 0.3 e at most, in perchlorates, where our DFT code's match a calculation with all the electrons."}, "notes": ["Sites are numbered by element in the order of the structure's list, and are given only where an element's atoms differ by 0.05 e or more.", "A Bader charge is not an oxidation state: in a salt it's usually smaller, and in an alloy it also counts how the atoms share the space.", "Our own script averages the atoms' charges, and gives any maximum of the density on a bond between two like atoms of a non-metal or metalloid to those atoms.", "The remaining notes are on the crystal's structure and ground state.", "In a crystal of molecules, the gap in r²SCAN+rVV10 was typically 35 to 45% narrower than by G₀W₀ in our tests."], "values": {"mean_charges_e": {"C": 0.07, "H": 0.07, "O": -1.18}, "charges_of_unlike_sites_e": {"C1": -0.03, "C2": -0.03, "C3": -0.05, "C4": -0.05, "C5": 1.01, "C6": -0.03, "C7": -0.03, "C8": -0.05, "C9": -0.04, "C10": -0.02}, "mean_basin_volumes_Å3": {"C": 10.5, "H": 6.3, "O": 17.7}}, "structure": {"cell": {"a": 6.359, "b": 7.184, "c": 8.686, "alpha": 68.93, "beta": 82.37, "gamma": 63.92}, "sites": [["C", "2i", 0.0099, 0.1834, 0.1372], ["C", "2i", 0.0321, 0.2068, 0.2852], ["C", "2i", 0.1636, 0.213, 0.0104], ["C", "2i", 0.2087, 0.262, 0.3074], ["C", "2i", 0.2454, 0.2656, 0.4713], ["C", "2i", 0.3407, 0.2658, 0.0328], ["C", "2i", 0.3538, 0.589, 0.3617], ["C", "2i", 0.363, 0.2909, 0.1799], ["C", "2i", 0.3753, 0.3898, 0.4825], ["C", "2i", 0.4787, 0.6972, 0.3788], ["H", "2i", 0.0836, 0.8211, 0.6144], ["H", "2i", 0.1258, 0.862, 0.878], ["H", "2i", 0.1479, 0.1945, 0.8943], ["H", "2i", 0.2342, 0.6616, 0.2568], ["H", "2i", 0.4621, 0.2867, 0.9354], ["H", "2i", 0.463, 0.8519, 0.2863], ["H", "2i", 0.5051, 0.326, 0.1981], ["O", "2i", 0.1784, 0.1618, 0.5972]], "relaxed_in": "r²SCAN+rVV10", "starting_structure": "a measured one from the Crystallography Open Database"}, "ground_state": {"method": "r²SCAN+rVV10", "program": "our DFT code", "energy_above_hull_meV_per_atom": 198, "magnetic_order": "none"}, "notes_on_the_results": {"notes": ["The remaining notes are on the crystal's structure and ground state.", "Its volume ends 9% smaller than in the measured structure from which it began. The calculation leaves out thermal and zero-point expansion."]}, "run_times": {"this_property": ["Our DFT code, r²SCAN+rVV10 single point with Bader charges (36 atoms, 120 k-points): 20 s on 16 vCPUs (AMD EPYC)."]}}